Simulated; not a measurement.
{"formula": "Ca4UN4", "space_group": "C2/m", "property": "refractive index and optical absorption", "method": {"name": "r²SCAN by independent particles, moved to HSE06's gap, without excitons, local fields, phonons or spin–orbit coupling", "program": "dft", "known_error": "We have no test on magnets, and in our tests on 54 other crystals with direct gaps over 1.2 eV, it missed the refractive index measured below the gap by 3% on average."}, "notes": ["Spin–orbit coupling, which is left out, splits a partly filled f shell, and may change the gap and this spectrum markedly.", "The onsets share the error of HSE06's gap. We have no test on such magnets, and in our tests on four magnetic dioxides of actinides HSE06 missed the measured gap by 0.3 eV on average.", "The remaining notes are on the crystal's structure and ground state.", "A partly filled 5f shell has several states in r²SCAN, and a calculation can end in one that is up to 0.1 eV per atom above the lowest, with another gap and another ranking of the magnetic orders. In our tests against measurement, r²SCAN bound U₂N₃ too strongly, by 0.12 to 0.15 eV per atom, though it had UN's formation energy right.", "The ground state's moments on uranium are the spins alone, without the orbital moments that spin–orbit coupling brings. The real moments on uranium, and their order, may be quite different, or they may vanish.", "r²SCAN puts the filled 5f levels of uranium too high and the empty ones too low, so the real gap may be much wider than r²SCAN's.", "r²SCAN can choose the wrong magnetic order, or give one to a crystal that really has none."], "caution": "The crystal's structure or ground state is in some doubt; see the notes after the results.", "values": {"refractive_index_at_long_wavelengths": 2.55, "electronic_permittivity": 6.48, "refractive_index_at_589_nm": 2.64, "refractive_index_at_589_nm_by_polarisation": {"at 6° from b": 2.45, "at 13° from c": 2.63, "at 43° from a": 2.83}, "birefringence_at_long_wavelengths": 0.219, "birefringence_at_589_nm": 0.376, "abbe_number": null, "onset_of_direct_absorption_at_1_per_μm_eV": 1.3, "onset_above_band_gap_eV": 0.12, "onset_of_direct_absorption_at_10_per_μm_eV": 2.24, "direct_absorption_at_589_nm_per_μm": 1.5, "efficiency_of_an_ideal_solar_cell_0.5_μm_thick_by_direct_absorption_percent": 26.1}, "structure": {"cell": {"a": 11.684, "b": 3.551, "c": 8.6, "beta": 120.56}, "sites": [["Ca", "4i", 0.2043, 0, 0.81], ["Ca", "4i", 0.3856, 0, 0.6093], ["U", "2a", 0, 0, 0], ["N", "4i", 0.1884, 0, 0.2761], ["N", "4i", 0.4169, 0, 0.0892]], "relaxed_in": "r²SCAN", "starting_structure": "a calculated one from the Alexandria database"}, "ground_state": {"method": "r²SCAN", "program": "dft", "energy_above_hull_meV_per_atom": 26, "magnetic_order": "antiferromagnetic"}, "notes_on_the_results": {"notes": ["Every transition is moved up by 0.87 eV, which makes the least direct gap 1.28 eV, as in HSE06. The band gap in HSE06 is 1.18 eV, and without phonons nothing is absorbed between the two.", "The transition across r²SCAN's least direct gap is forbidden or nearly so: its Kane energy 2|p|²/m is under 0.01 eV. The first transition at that point whose mean Kane energy is 1 eV or more lies 3.03 eV higher.", "Some polarisation reaches 1 per μm at 1.28 eV, and each has done so by 1.95 eV. But they don't all reach it at once until 2.16 eV.", "Up to 8 eV, the mean ε₂, smoothed by 0.1 eV, has peaks of 0.92 at 1.4 eV, 1.7 at 2.0 eV, 2.4 at 2.3 eV and 7.8 at 4.4 eV.", "Light of 589 nm lies above the direct gap, so the index there is the real part of a complex one, which we haven't tested and which can change fast with the wavelength. The mean index doesn't rise from 656 nm to 486, where it is 3.05 and 2.80, so it has no Abbe number.", "Sunlight (AM1.5G) offers 40.9 mA/cm² above the band gap of 1.18 eV, of which a film 500 nm thick on a mirror, with no reflection at its front, absorbs 32.1 by direct transitions. With only the radiative loss of a perfect absorber with that gap, a film's efficiency would be 26.1%. That is as uncertain as the absorption near the edge.", "The shift exceeds the gap that it corrects, so the strength of the absorption near the edge is uncertain. Where that absorption is strong, the index is uncertain too, even at long wavelengths. In a magnet one shift for all transitions is crude, and those within an ion's own shell, which colour many such crystals, are missing. Its magnetic order, with its orbitals, has less symmetry than the given structure, and so adds to any difference between polarisations. Domains, or warmth, would average that part out. With uranium, spin–orbit coupling could lower the edge by anything from almost nothing to about 1.2 eV, and no value from this spectrum is corrected for that. If p, d or f levels of uranium form a band edge, spin–orbit coupling mixes them, which can brighten a weak or forbidden transition, though not one that parity forbids, and can shrink the spread between polarisations. r²SCAN misplaces the f levels of uranium, so the transitions from or to them are unreliable.", "The remaining notes are on the crystal's structure and ground state.", "The ground state's band edges weren't searched for again with spin–orbit coupling, so its gap with that may be too wide."]}, "run_times": {"this_property": ["HSE06 single point with band energies, 2 runs (36 atoms, 16 k-points, bands at 5 k-points, spin-polarised): 23 to 30 min each on 32 vCPUs (Intel Xeon).", "PBEsol+U single point, 2 runs (36 atoms, 6 k-points, spin-polarised): 74 s to 3.2 min each on 4 vCPUs (Intel Xeon).", "PBEsol+U search for the lowest filling of the orbitals (36 atoms, 6 k-points, spin-polarised, light settings): 64 s on 4 vCPUs (Intel Xeon).", "PBEsol+U single point, with its SCF unconverged (36 atoms, 6 k-points, spin-polarised): 3.0 min on 4 vCPUs (Intel Xeon).", "r²SCAN single point with independent-particle optics, 2 runs (36 atoms, 72 k-points, spin-polarised): 5.5 min (1 k-point for the optics, 171 empty bands) and 2.2 h (251 empty bands, k·p interpolation between the k-points) on 16 vCPUs (Intel Xeon).", "Together these used 65 vCPU-hours."]}}